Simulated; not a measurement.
{"formula": "C10H16N10OS2", "space_group": "P-1", "property": "Bader charges", "method": {"name": "r²SCAN+rVV10, with Bader's analysis of the density", "program": "our DFT code", "known_error": "In our tests on over 100 crystals, our DFT code's and VASP's mean charges of an element differed by 0.01 e in the median, and by about 0.3 e at most, in perchlorates, where our DFT code's match a calculation with all the electrons."}, "notes": ["Sites are numbered by element in the order of the structure's list, and are given only where an element's atoms differ by 0.05 e or more.", "A Bader charge is not an oxidation state: in a salt it's usually smaller, and in an alloy it also counts how the atoms share the space.", "Our own script averages the atoms' charges, and gives any maximum of the density on a bond between two like atoms of a non-metal or metalloid to those atoms.", "The remaining notes are on the crystal's structure and ground state.", "In a crystal of molecules, the gap in r²SCAN+rVV10 was typically 35 to 45% narrower than by G₀W₀ in our tests."], "values": {"mean_charges_e": {"C": 0.7, "H": 0.36, "O": -1.24, "N": -1.12, "S": -0.15}, "charges_of_unlike_sites_e": {"C1": 1.06, "C2": 0.48, "C3": 0.69, "C4": 0.47, "C5": 0.39, "C6": 0.9, "C7": 1.05, "C8": 0.38, "C9": 0.68, "C10": 0.88, "H1": 0.52, "H2": 0.08, "H3": 0.48, "H4": 0.12, "H5": 0.06, "H6": 0.1, "H7": 0.49, "H8": 0.63, "H9": 0.5, "H10": 0.09, "H11": 0.47, "H12": 0.57, "H13": 0.17, "H14": 0.52, "H15": 0.48, "H16": 0.48, "N1": -1.33, "N2": -1.27, "N3": -0.79, "N4": -1.26, "N5": -1.34, "N6": -0.87, "N7": -1.34, "N8": -0.79, "N9": -0.87, "N10": -1.32}, "mean_basin_volumes_Å3": {"C": 8.8, "H": 4.1, "O": 19.4, "N": 14.6, "S": 30.4}}, "structure": {"cell": {"a": 7.68, "b": 7.804, "c": 15.086, "alpha": 82.31, "beta": 90.31, "gamma": 60.96}, "sites": [["C", "2i", 0.0304, 0.2338, 0.0044], ["C", "2i", 0.08, 0.3868, 0.3373], ["C", "2i", 0.1082, 0.7136, 0.9277], ["C", "2i", 0.1774, 0.243, 0.8846], ["C", "2i", 0.1364, 0.2078, 0.3906], ["C", "2i", 0.1791, 0.9225, 0.7209], ["C", "2i", 0.2172, 0.3919, 0.4605], ["C", "2i", 0.295, 0.0581, 0.9341], ["C", "2i", 0.2963, 0.4503, 0.5296], ["C", "2i", 0.4588, 0.7438, 0.2553], ["H", "2i", 0.0068, 0.7824, 0.3334], ["H", "2i", 0.0101, 0.4359, 0.2698], ["H", "2i", 0.0657, 0.8674, 0.232], ["H", "2i", 0.123, 0.0808, 0.3799], ["H", "2i", 0.2031, 0.3011, 0.8201], ["H", "2i", 0.2408, 0.5668, 0.9398], ["H", "2i", 0.2471, 0.9392, 0.0613], ["H", "2i", 0.1927, 0.4132, 0.1128], ["H", "2i", 0.273, 0.1079, 0.5247], ["H", "2i", 0.2721, 0.6018, 0.5198], ["H", "2i", 0.3332, 0.6515, 0.8031], ["H", "2i", 0.3603, 0.3327, 0.1882], ["H", "2i", 0.4327, 0.9315, 0.9217], ["H", "2i", 0.3643, 0.0333, 0.1971], ["H", "2i", 0.4329, 0.5255, 0.6614], ["H", "2i", 0.4855, 0.9603, 0.3039], ["O", "2i", 0.3128, 0.2892, 0.141], ["N", "2i", 0.0197, 0.1003, 0.7149], ["N", "2i", -0.0138, 0.6489, 0.0716], ["N", "2i", 0.0702, 0.8404, 0.8563], ["N", "2i", 0.1287, 0.5013, 0.3814], ["N", "2i", 0.1993, 0.0553, 0.0094], ["N", "2i", 0.2046, 0.7875, 0.7935], ["N", "2i", 0.2235, 0.2133, 0.4683], ["N", "2i", 0.3878, 0.3234, 0.6008], ["N", "2i", 0.4525, 0.3837, 0.6673], ["N", "2i", 0.4338, 0.9247, 0.251], ["S", "2i", 0.3511, 0.8512, 0.6432], ["S", "2i", 0.3875, 0.6621, 0.1706]], "relaxed_in": "r²SCAN+rVV10", "starting_structure": "a measured one from the Crystallography Open Database"}, "ground_state": {"method": "r²SCAN+rVV10", "program": "our DFT code", "energy_above_hull_meV_per_atom": 176, "magnetic_order": "none"}, "notes_on_the_results": {"notes": ["The basins leave out 3% of the cell, where the density is under 0.001 electrons per bohr³.", "The remaining notes are on the crystal's structure and ground state.", "Its volume ends 7% smaller than in the measured structure from which it began. The calculation leaves out thermal and zero-point expansion."]}, "run_times": {"this_property": ["Our DFT code, r²SCAN+rVV10 single point with Bader charges (78 atoms, 60 k-points): 86 s on 16 vCPUs (Intel Xeon)."]}}